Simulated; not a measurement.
{"formula": "TlAg2CrCl8", "space_group": "P2/m", "property": "effective masses", "method": {"name": "r²SCAN+U+rVV10 without spin–orbit coupling or phonons, as the bare bands' conductivity masses, averaged over each edge's carriers at 300 K", "program": "The DFT code and BoltzTraP2 26.3.1"}, "notes": ["A carrier's mass is the harmonic mean over directions.", "The distance to the next band is the least at one k-point, among the states within 0.1 eV of the edge.", "The moments are held in their order, which a real crystal may have lost at 300 K. Another order, even of nearly the same energy, can halve or double a heavy mass.", "Values are capped at 50 mₑ. A heavier mass is only rough, and the interpolation's noise can make it far too light.", "These masses can depend strongly on the U, and with the same U two codes differed by a quarter in one of our tests. Real carriers in such a crystal may hop as small polarons, which are left out.", "The remaining notes are on the crystal's structure and ground state.", "In our tests on five chlorides and bromides, the gap in r²SCAN with a U was up to 1.5 eV too narrow.", "r²SCAN+U+rVV10 can choose the wrong magnetic order, or give one to a crystal that really has none."], "caution": "Some of these results are doubtful; see the notes after them.", "values": {"electron_mass_mₑ": 0.56, "electron_masses_by_direction_mₑ": {"at 3° from [101]": 0.36, "along b": 0.52, "at 6° from [10−1]": 1.5}, "electron_density_of_states_mass_mₑ": 0.62, "effective_density_of_conduction_states_at_300_K_per_cm3": 1.2e+19, "distance_to_the_next_conduction_band_of_its_spin_eV": 0.85, "hole_mass_mₑ": 3.8, "hole_masses_by_direction_mₑ": {"along b": 1.7, "at 6° from [101]": 5.9, "at 4° from [10−1]": "over 50"}, "hole_density_of_states_mass_mₑ": 7.1, "effective_density_of_valence_states_at_300_K_per_cm3": 4.8e+20, "distance_to_the_next_valence_band_of_its_spin_eV": 0.02}, "structure": {"cell": {"a": 5.956, "b": 7.61, "c": 6.233, "beta": 93.16}, "sites": [["Tl", "1a", 0, 0, 0], ["Ag", "2l", 0.5, 0.2632, 0.5], ["Cr", "1b", 0, 0.5, 0], ["Cl", "2m", 0.2554, 0, 0.3366], ["Cl", "2n", 0.2305, 0.5, 0.3176], ["Cl", "4o", 0.2274, 0.2771, 0.8539]], "relaxed_in": "r²SCAN+U+rVV10 (U = 1 eV on Cr)", "starting_structure": "a calculated one from the Alexandria database"}, "ground_state": {"method": "r²SCAN+U+rVV10", "program": "dft", "energy_above_hull_meV_per_atom": 30, "magnetic_order": "antiferromagnetic", "kind_of_order_is_decided_in_this_method": false}, "notes_on_the_results": {"notes": ["Holes: 1.68 mₑ along b, 5.86 at 6° from [101] and 68 at 4° from [10−1], with a harmonic mean of 3.84. Their density-of-states mass, with all bands and valleys, is 7.15 mₑ. At the edge's own wavevector, the next band of its spin lies 0.43 eV lower. Among the states within 0.1 eV of the edge, that vertical distance falls to about 0.02 eV.", "The gap of these bands, 0.59 eV, is well under HSE06's, 1.43, but HSE06 can overstate the gaps of such compounds, so either may be the nearer.", "The real crystal may be a metal, without these band edges.", "The magnetic cell is twice as large as the crystal's primitive cell. That folds the bands, so the next band can be the same one, brought from another wavevector.", "The remaining notes are on the crystal's structure and ground state.", "The crystal's strongest bonds, judged by their lengths, formed layers before its relaxation, and now form a three-dimensional network.", "The magnetic order is undecided, since the lowest states are too close to rank with confidence.", "The gap depends on the order: in r²SCAN+U+rVV10 and on the same k-points, another state, with a net moment of 3.0 μB per formula unit, has a gap that is 0.24 eV narrower."], "on_the_method": {"known_error": "We have no test on magnets or on bands as narrow as its holes', whose masses depend strongly on the functional and the U, and whose real carriers often hop as small polarons."}}, "run_times": {"this_property": ["r²SCAN+U+rVV10 single point with band energies, 6 runs (24 atoms, 72 k-points, spin-polarised): from 60 s (bands at 18 k-points) to 3.0 min (bands at 320 k-points) on 16 vCPUs (Intel Xeon), summing to 12 min.", "BoltzTraP2, band interpolation and Boltzmann transport (24 atoms, 10 bands, 556 irreducible k-points): 15 s on 4 vCPUs (AMD EPYC).", "Together these used 3.2 vCPU-hours."]}}